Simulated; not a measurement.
{"formula": "Fe2CoPt", "space_group": "I4/mmm", "property": "magnetic ground state among collinear orders", "method": {"name": "r²SCAN", "program": "dft", "known_error": "On metals of V to Ni other than oxides and halides in our tests, it told rightly whether a magnet has a net moment or is an antiferromagnet in 82 of 96, made strong magnets' net moments 14% too large on average, and gave moments to 13 of 22 that have no magnetic order. Its competing phases and elements may have used any of our builds. Put on one zero, their energies agreed within 0.13 meV per atom in nine of ten, but about one magnetic run in fifty ended in another state."}, "notes": ["The moments are spins alone, and a site's is that within a sphere whose radius is about 0.4 of its atom's shortest bond.", "The values with spin–orbit coupling rest on a further run, with no atom moved and the spins started along c. All the others leave it out.", "Moments that are too large can reverse the polarisation's sign, as they do in iron.", "r²SCAN puts the magnetic metals Cr, Fe and Co too low in energy beside many of their compounds, so one that has been made can seem unstable, most of all where that element is among its competing phases.", "In our tests r²SCAN made most magnetic metals' net moments too large, a few by over half. A weak moment can be several times too large, and even a large one may not be real."], "caution": "Some of these results are doubtful; see the notes after them.", "values": {"magnetic_order": "ferromagnetic", "kind_of_order_is_decided_in_this_method": true, "net_moment_μB_per_formula_unit": 8.4, "magnetisation_T": 1.9, "site_moments_μB": {"Fe": 3.2, "Co": 1.93, "Pt": 0.44}, "spin_polarisation_at_fermi_level_percent": -63, "with_spin_orbit": {"sizes_of_spin_moments_μB": {"Fe": 3.19, "Co": 1.93, "Pt": 0.44}, "net_spin_moment_μB_per_formula_unit": 8.39}, "without_it_on_the_same_k_points": {"sizes_of_spin_moments_μB": {"Fe": 3.2, "Co": 1.93, "Pt": 0.44}, "net_spin_moment_μB_per_formula_unit": 8.39}, "list_of_orders": [{"order": "parallel spins", "energy_meV_per_magnetic_atom": 0}, {"order": "spins opposed in 1/4 of the Co–Fe pairs at 2.58 Å, half of the Fe–Fe pairs at 2.76 Å and half at 3.37 Å", "energy_meV_per_magnetic_atom": 169}, {"order": "spins opposed in 1/4 of the Co–Fe pairs at 2.58 Å, half of the Fe–Fe pairs at 2.76 Å and none at 3.37 Å", "energy_meV_per_magnetic_atom": 170}]}, "structure": {"cell": {"a": 3.917, "c": 6.714}, "sites": [["Fe", "4d", 0, 0.5, 0.25], ["Co", "2a", 0, 0, 0], ["Pt", "2b", 0, 0, 0.5]], "relaxed_in": "r²SCAN", "starting_structure": "a calculated one from the Alexandria database"}, "ground_state": {"method": "r²SCAN", "program": "dft", "energy_above_hull_meV_per_atom": 98}, "notes_on_the_results": {"notes": ["By their coarse meshes of k-points, the list's energies can be several meV off.", "The polarisation is averaged over about 0.1 eV, and is negative since it favours the minority spin.", "This is the lowest state found from 17 collinear starts. The list's distances and energies, per Fe or Co atom, are from rougher runs with fewer k-points, on the structure relaxed from parallel spins. One opposed order ends in a cell of another shape, which differs from this one by a strain of up to 10%, and lies 132 meV per Fe or Co atom above this state. That isn't a coupling of the spins. The list leaves out further states, from +177 up."]}}